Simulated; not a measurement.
{"film": "amorphous In–Ga–Zn oxide (In:Ga:Zn = 4:2:3)", "defect": "one added H", "method": "Plane-wave PAW DFT in VASP 6.6.1, with the potentials In_d, Ga_d_GW, Zn, O and H, at 450 eV, in a periodic amorphous cell of about 72 metal atoms, made self-consistent at the one k-point (¼, ¼, ¼). Each run begins with a rough one in PBEsol, which in a charged cell gives a BRMIX warning, as it starts from neutral atoms. Every run is a single point at a structure that r²SCAN relaxed in our DFT code, in a cell that a learned potential had quenched. A defect's structure is a minimum from a search about one site. It needn't be the lowest there, nor its charge the stable one. The cell has one defect for about 100 O, and a uniform background cancels any charge. Its O are matched to the perfect film's by the least movement, which also names any vacant site, and a distance from the defect is from the nearest of that site and its H. r²SCAN and LAK are meta-GGAs, and HSE06 is a screened hybrid. A quadrupole coupling, as NMR sees it, is C_Q = eQV_zz/h, where V_zz is the largest principal value in size of the electric field gradient at the nucleus, with the atoms at rest and no spin. η is that tensor's asymmetry, from 0 to 1, and near 1 the sign of C_Q means little. Q is 2.85783 for ²H, −25.58 for ¹⁷O, 772 for ¹¹⁵In, 107 for ⁷¹Ga and 122 for ⁶⁷Zn, in mb (Pyykkö, Mol. Phys. 116, 1328, 2018), the last good to 8%. The cores are frozen, so their polarisation is left out. The atoms described are any H, any hydroxyl's O, the nearest metal to any H on metal and, where electrons are trapped, the nearby metal or pair of metals whose spheres gain most s electrons in r²SCAN. Beside an H, those must also match the metals that hold the electrons in our DFT code. If that leaves no O or no metal, the most changed one is added, which is that within 4 Å whose 1s level the defect moves most, up or down. In, Ga and Zn count as bonded to O within 2.65, 2.35 and 2.5 Å, and to H within 2.45, 2.2 and 2.25, and H to O within 1.3.", "film's_making": "The film is modelled by 6 cubic, periodic and stoichiometric cells of 168 atoms, with no surface and no hydrogen of their own. A learned potential cooled each from a melt, at 10 K/ps from 1,900 to 700 K, at no pressure. 2 more of this film's cells were dropped for beginning to crystallise. r²SCAN relaxed the cells to zero pressure, though a cube keeps a shear stress of about 1 GPa, and aged them: it put a vacancy (neutral, and +2) or a proton at each O, or a hydride beside each metal atom, relaxed, undid that and relaxed again, and kept any form that was over 0.04 eV lower with no O–O or metal–metal bond. A wider search can still find lower ones. A sputtered or ALD film isn't made so, and its structure may differ.", "known_errors": "Against PySCF's r²SCAN with all electrons in 11 small molecules, the gradients at In, Ga and Zn were on average 10 to 12% too small with the usual potentials, and 2 to 4% with semicore ones, which free the next s and p shells. With either they were about 4% too small at O, and 3% too large at H. In four cells of amorphous InGaZnO₄, semicore potentials raised In's by 10%, Ga's by 9% and Zn's by 4%. No value here is corrected for that. In five defects' cells with the usual potentials, a cutoff of 600 eV or four k-points moved an element's in r²SCAN by under 1% on average. No larger cell was tried, and no second code has repeated a film.", "lab_check": "Against seven measured couplings of Zn, Ga and O in crystalline oxides and hydroxides, r²SCAN's median miss was 20%, which misses our bar of 15%, LAK's 20% and HSE06's 18%. r²SCAN's were 20 to 26% too small at three Ga, 43% at the one Zn, and up to 17% too large at three O. With semicore potentials, which we tried afterwards, its median miss was 18%. We found none at In or H, or in a film.", "series": "Quadrupole couplings: added H atoms in amorphous In–Ga–Zn oxide (In:Ga:Zn = 4:2:3)", "cell": {"name": "cell 5, site 72", "atoms_with_no_defect": "In32 Ga16 Zn24 O96", "side_Å": 12.91, "film's_density_g/cm³": 6.04}, "charge": "−1", "hydrogen_is": "a hydroxyl", "atoms_within_4_Å_of_the_defect_or_described_below,_by_their_numbers_in_this_cell,_xyz_in_Å": "H 168: 0.00 0.00 0.00; O 125: 0.36 -0.16 0.93; O 72: -0.48 0.55 -1.40; In 21: 2.42 -0.36 0.72; O 123: 2.36 0.07 -1.31; In 15: -0.77 0.61 2.53; In 1: -2.16 1.60 -0.66; In 12: 1.16 1.73 -1.84; O 143: 0.14 -2.62 -1.00; O 101: -1.59 2.23 1.40; Zn 67: -1.32 -0.73 -2.69; O 121: 1.66 2.72 0.05; O 165: -2.53 -0.50 2.05; Ga 38: 0.57 -3.21 0.62; O 145: 1.99 -2.41 1.52; O 112: -3.09 0.01 -1.70; In 18: 0.19 3.51 1.24; O 127: -0.64 -3.06 2.07; O 93: -2.69 -2.64 0.10; O 150: 0.33 -0.72 3.83; O 86: 0.56 2.30 3.15; In 11: -1.70 4.14 -1.75", "about_this_form": ["In r²SCAN this form's highest filled level lies over the conduction edge or within 0.3 eV of it, so in a larger cell the band may take its electrons.", "Its H is bonded as at charge +1, and metals nearby trap the two further electrons. Except in Ga-rich films with no In, such forms nearly always lie over their site's form at +1 in HSE06, even with the Fermi level at the conduction edge.", "The film doesn't go back once this defect is undone, so its changes include a lasting rearrangement."], "nuclei": [{"nucleus": "²H of atom 168", "is": "a hydroxyl's H", "neighbours_(and_how_many_O_each_metal_has)": "nearest O at 1.013 and 1.58 Å; its O has In at 2.08 Å (5 O), In at 2.10 Å (6 O)", "C_Q_MHz": {"r²SCAN": 0.163, "LAK": 0.16, "HSE06": 0.163}, "η": {"r²SCAN": 0.14, "LAK": 0.15, "HSE06": 0.14}}, {"nucleus": "¹⁷O of atom 125", "is": "a hydroxyl's O", "neighbours_(and_how_many_O_each_metal_has)": "In at 2.08 Å (5 O), In at 2.10 Å (6 O); H at 1.013 Å", "from_the_defect_Å": 1.01, "in_the_perfect_film": "In at 2.08 Å (5 O), In at 2.09 Å (6 O), In at 2.09 Å (5 O)", "moved_from_there_Å": 0.29, "in_the_perfect_film_in_r²SCAN": {"C_Q_MHz": 4.95, "η": 0.72}, "C_Q_MHz": {"r²SCAN": 5.8, "LAK": 5.57, "HSE06": 5.98}, "η": {"r²SCAN": 0.42, "LAK": 0.56, "HSE06": 0.37}}, {"nucleus": "¹¹⁵In of atom 1", "is": "a metal with a share of the trapped electrons", "neighbours": "O at 2.11, 2.11 and 2.23 Å; nearest metal In at 2.80 Å", "from_the_defect_Å": 2.76, "in_the_perfect_film": "O at 2.07, 2.08, 2.09, 2.22 and 2.30 Å; nearest metal In at 2.92 Å", "moved_from_there_Å": 1.33, "s_electrons_gained_in_r²SCAN": 0.2, "in_the_perfect_film_in_r²SCAN": {"C_Q_MHz": 306, "η": 0.63}, "C_Q_MHz": {"r²SCAN": -322, "LAK": -328, "HSE06": -351}, "η": {"r²SCAN": 0.64, "LAK": 0.59, "HSE06": 0.61}}, {"nucleus": "¹¹⁵In of atom 11", "is": "a metal with a share of the trapped electrons", "neighbours": "O at 2.16, 2.18, 2.24, 2.25 and 2.28 Å; nearest metal In at 2.80 Å", "from_the_defect_Å": 4.8, "in_the_perfect_film": "O at 2.14, 2.14, 2.17, 2.19, 2.27 and 2.34 Å; nearest metal Ga at 2.99 Å", "moved_from_there_Å": 0.21, "s_electrons_gained_in_r²SCAN": 0.08, "in_the_perfect_film_in_r²SCAN": {"C_Q_MHz": -168, "η": 0.7}, "C_Q_MHz": {"r²SCAN": -124, "LAK": -136, "HSE06": -133}, "η": {"r²SCAN": 0.46, "LAK": 0.39, "HSE06": 0.44}}], "other_atoms_within_4_Å": {"columns": "the atom (and its neighbours), its distance from the defect in Å, C_Q in MHz in the perfect film in r²SCAN, the same here in r²SCAN, LAK and HSE06, and η here in r²SCAN", "rows": ["O 72 (In2Zn, was In3) 1.58 4.44 2.95 2.80 3.14 0.24", "In 21 (5 O) 2.55 333 363 358 383 0.31", "O 123 (In2Ga) 2.70 4.75 5.15 4.75 5.44 0.57", "In 15 (6 O) 2.71 195 70 69 71 0.81", "In 12 (6 O) 2.78 -143 144 143 151 0.61", "O 143 (GaZn2) 2.81 3.90 4.53 4.29 4.64 0.80", "O 101 (In4) 3.07 2.54 2.04 2.03 2.11 0.88", "Zn 67 (5 O, was 4 O) 3.08 28.9 -14.2 -14.6 -14.5 0.96", "O 121 (In3) 3.19 -3.19 3.89 3.59 4.08 0.94", "O 165 (InGaZn, was In2GaZn) 3.30 -2.33 4.70 4.35 4.94 0.23", "Ga 38 (4 O) 3.31 -23.2 -24.0 -24.1 -25.3 0.79", "O 145 (In2GaZn) 3.47 -2.01 -2.18 -2.06 -2.31 0.67", "O 112 (InZn3) 3.53 -2.02 3.06 2.88 3.13 0.34", "In 18 (5 O) 3.73 -105 -108 -108 -117 0.17", "O 127 (Ga2Zn2) 3.75 -2.29 -2.43 -2.31 -2.53 0.45", "O 93 (GaZn3) 3.77 2.96 2.90 2.75 2.94 0.05", "O 150 (In3Zn) 3.91 2.38 2.37 2.24 2.44 0.91", "O 86 (In4) 3.94 2.66 2.65 2.45 2.83 0.27"]}, "run_times": ["r²SCAN ground state, with core levels and field gradients, in VASP, 2 runs (168 to 169 atoms): 490 to 657 s each on 16 vCPUs (AMD EPYC).", "LAK ground state, with core levels and field gradients, in VASP (169 atoms): 823 s on 16 vCPUs (AMD EPYC).", "HSE06 ground state, with core levels and field gradients, in VASP (169 atoms): 2,625 s on 16 vCPUs (AMD EPYC)."]}